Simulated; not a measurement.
{"formula": "Ce7Ni3", "space_group": "P6_3mc", "property": "magnetic ordering temperature, exchange couplings and magnons", "method": {"name": "r²SCAN linear response, with a classical Monte Carlo", "program": "The DFT code and UppASD 6.0.2"}, "notes": ["The spins are turned slightly, with all the electrons free to relax, and the energy is mapped on E = −Σ J e·e over pairs of unit vectors, so a positive J favours parallel spins.", "The response is on a k-mesh of 200 points, with 212 empty bands and a smearing of 0.1 eV.", "The Curie–Weiss temperature is much rougher than an ordering temperature, and can have the wrong sign where couplings compete.", "An element's sites are numbered as they come in the structure.", "The remaining notes are on the crystal's structure and ground state.", "r²SCAN leaves the 4f electron of trivalent Ce at the Fermi level, which can make an insulator a metal. A partly filled 4f shell has several states in r²SCAN, and a calculation can end in one that is up to 0.1 eV per atom above the lowest.", "r²SCAN can give a metal moments that are too large, or that the real one lacks, and can choose the wrong order."], "caution": "Some of these results are doubtful; see the notes after them.", "structure": {"cell": {"a": 9.637, "c": 6.132}, "sites": [["Ce", "2b", "1/3", "2/3", 0], ["Ce", "6c", 0.1268, 0.8732, 0.2071], ["Ce", "6c", 0.4585, 0.5415, 0.4916], ["Ni", "6c", 0.1863, 0.8137, 0.7433]], "relaxed_in": "r²SCAN", "starting_structure": "a measured one from the Crystallography Open Database"}, "values": {"neel_temperature_K": null}, "measured": ["The measured magnetic order of its Ce atoms is antiferromagnetic, down to 0.35 K, by AC magnetic susceptibility, on a polycrystal (Umeo, thesis, 1996).", "The measured Néel temperature of its Ce atoms is 1.9 K, by AC magnetic susceptibility, on a polycrystal (Umeo, thesis, 1996).", "A real order can be non-collinear, or repeat over a longer distance than any of the few arrangements that are calculated."], "ground_state": {"method": "r²SCAN", "program": "dft", "energy_above_hull_meV_per_atom": 96, "magnetic_order": "antiferromagnetic", "kind_of_order_is_decided_in_this_method": false}, "notes_on_the_results": {"notes": ["Because of the f moments of Ce, none of the figures below is given as a value.", "In this calculation it is a metal. Its spins are Ce1 1.14, Ce2 0.99 and Ce3 0.94 μB, as the DFT code shares out the whole cell's spin among its atoms, which gives them much of what they induce around them. Spin–orbit coupling is left out, and the functional describes the f moments of Ce badly, so what follows may be far from the truth.", "The chief couplings in meV, each with the first atom's number of such neighbours and how their spins lie: Ce3–Ce3 +2.0 (2 at 3.36 Å, opposed), +6.8 (2 at 3.62 Å, parallel); Ce1–Ce3 +3.2 (3 at 3.47 Å, opposed), +10.2 (3 at 3.67 Å, parallel); Ce2–Ce3 +4.3 (2 at 3.48 Å, parallel), +1.1 (2 at 3.70 Å, opposed); Ce2–Ce2 −0.23 (2 at 3.67 Å, parallel); Ce1–Ce2 +6.0 (3 at 3.67 Å, parallel). They are chosen by strength, number and nearness, and the strongest left out is Ce1–Ce1 −3.4 (6 at 6.35 Å, opposed).", "All of one atom's couplings add up to: Ce1 +104, Ce2 +28.7, Ce3 +42.7 meV. In such a sum each counts as positive where it favours this order. The model fades them out between 7 and 14 Å, and each sum is of the faded ones, though the chief couplings are given whole. Couplings that aren't listed change these sums markedly. In the model, parallel spins lie 14 meV per spin above this order, with the structure held.", "In the model this order is stable against every small turn, so no spiral, canting or other order lies lower.", "In a classical Monte Carlo (UppASD) it orders at 158 K, against 218 K in mean field. Moments this small change their size as they turn, which the model leaves out, so the temperatures may be wrong by a factor of two or more. The Curie–Weiss temperature is +68 K.", "Magnons, by UppASD's linear spin-wave theory without anisotropy: their band is 202 meV wide, and long waves travel at 19 km/s. The higher magnons would be broadened by the electrons' spin flips. The model holds these small moments at a fixed size, so its magnons may be far off.", "The remaining notes are on the crystal's structure and ground state.", "Its volume ends 9% smaller than in the measured structure from which it began, which is beyond the usual error.", "The magnetic order is undecided, since the lowest states are too close to rank with confidence."]}, "run_times": {"this_property": ["r²SCAN single point (20 atoms, 45 k-points, spin-polarised, light settings): 76 s on 4 vCPUs (AMD EPYC).", "r²SCAN single point with exchange couplings (20 atoms, 200 k-points, spin-polarised): 96 min on 32 vCPUs (AMD EPYC).", "UppASD, classical Heisenberg Monte Carlo temperature scan with the model's ground state and spin waves (14 spins and 2,266 couplings per cell, supercells of some thousands of spins): 30 s on 16 vCPUs (Intel Xeon).", "Together these used 51 vCPU-hours."]}}